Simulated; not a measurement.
{"formula": "K3Sn(CO3)(PO4)", "space_group": "P2_1/m", "property": "Mössbauer parameters", "of": {"nucleus": "119Sn"}, "method": {"name": "r²SCAN", "program": "dft", "known_error": "In our tests its isomer shifts missed 27 measured ones by 0.12 mm/s on average, and its splittings were typically a quarter off, and too large for tin(II)."}, "notes": ["The parameters are for atoms at rest. Velocities are for the γ ray of 23.87 keV. The splitting has the sign of eQVzz, for the excited level's tabulated quadrupole moment Q of −132 mb (Stone, IAEA, INDC(NDS)-0833, 2021).", "The isomer shift is against CaSnO₃ or SnO₂, from the density at the nucleus by a straight line that is fitted to the measured shifts of 27 sites. How well it ranks similar crystals hasn't been tested.", "Spin–orbit coupling is left out, which can move the gradients at and beside Sn. In our tests it moved some heavy elements' by next to nothing, and Bi's in Bi₂Se₃ by over half.", "The remaining notes are on the crystal's structure and ground state.", "The gap in r²SCAN is typically 20 to 30% too narrow, by our tests."], "structure": {"cell": {"a": 6.215, "b": 7.03, "c": 9.838, "beta": 95.31}, "sites": [["K", "2e", 0.223, 0.25, 0.4196], ["K", "4f", 0.2941, 0.0044, 0.7642], ["Sn", "2e", 0.8192, 0.25, 0.8711], ["C", "2e", 0.7568, 0.25, 0.5751], ["P", "2e", 0.2044, 0.25, 0.105], ["O", "2e", 0.1527, 0.25, 0.9456], ["O", "2e", 0.446, 0.25, 0.1409], ["O", "2e", 0.5686, 0.25, 0.619], ["O", "2e", 0.7855, 0.25, 0.4489], ["O", "2e", 0.929, 0.25, 0.6652], ["O", "4f", 0.0987, 0.0734, 0.1661]], "relaxed_in": "r²SCAN", "starting_structure": "a calculated one from the Alexandria database"}, "values": {"sites": {"Sn": {"isomer_shift_mm_per_s": 3.14, "quadrupole_splitting_mm_per_s": 1.95, "Vzz_1e21_V_per_m2": -23.5, "asymmetry": 0.08, "Vzz_axis": "at 41° to its shortest bond (to O)"}}}, "ground_state": {"method": "r²SCAN", "program": "dft", "energy_above_hull_meV_per_atom": 48, "magnetic_order": "none"}, "notes_on_the_results": {"notes": ["By Löwdin's projections, Sn's valence shell holds 1.67 s and 1.39 p electrons, of which the p orbital along the axis of Vzz holds 0.65 electrons, and the two across it 0.37 each on average. These counts move charge from anions to cations, so they compare only between sites with like neighbours, and to about 0.03 electron. In our tests such counts followed large changes of a gradient, but not always those of about 10%. In a few test crystals an s electron was worth about +3.6 mm/s of shift, and a p electron −0.4."]}, "run_times": {"this_property": ["r²SCAN single point with electric field gradients (26 atoms, 90 k-points): 21 s on 16 vCPUs (Intel Xeon).", "r²SCAN single point (26 atoms, 90 k-points): 13 s on 16 vCPUs (Intel Xeon).", "Together these used 9.1 vCPU-minutes."]}}